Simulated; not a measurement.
{"formula": "LaPd2Ga3", "space_group": "P6/mmm", "property": "plasma frequency and Fermi velocity", "method": {"name": "r²SCAN", "program": "The DFT code and BoltzTraP2 26.3.1", "known_error": "In our tests on 28 metals, its plasma frequencies missed the measured ones by 13% in the median and were mostly too high, most of all in the magnets Fe and FeSn, at 1.7 and 2.6 times the measured."}, "notes": ["BoltzTraP2 interpolated the bands from 363 irreducible k-points. The sums over the Fermi surface are at 300 K, without spin–orbit coupling. The plasma frequency is Drude's, unscreened. All electrons are taken to have one mean free path λ, which isn't calculated. Correlations that make electrons heavier are left out."], "values": {"plasma_frequency_eV": 5.58, "rms_fermi_velocity_1e5_m_per_s": 7.56, "resistivity_times_mean_free_path_1e-16_ohm_m2": 12.8, "lowest_plasma_frequency_eV": 4.88, "highest_plasma_frequency_eV": 5.9, "resistivity_times_mean_free_path_along_best_axis_1e-16_ohm_m2": 11.4, "resistivity_times_mean_free_path_along_worst_axis_1e-16_ohm_m2": 17.4}, "structure": {"cell": {"a": 5.432, "c": 4.306}, "sites": [["La", "1a", 0, 0, 0], ["Pd", "2c", "1/3", "2/3", 0], ["Ga", "3g", 0.5, 0, 0.5]], "relaxed_in": "r²SCAN", "starting_structure": "a measured one from the Crystallography Open Database"}, "ground_state": {"method": "r²SCAN", "program": "dft", "energy_above_hull_meV_per_atom": 20, "magnetic_order": "none"}, "notes_on_the_results": {"notes": ["The plasma frequency is 5.90 eV in the ab plane and 4.88 along c, with a root mean square of 5.58.", "The resistivity times λ is 11.4 × 10⁻¹⁶ Ω m² in the ab plane and 17.4 along c, with a harmonic mean of 12.8."]}, "run_times": {"this_property": ["r²SCAN single point with band energies, 4 runs (6 atoms, 441 k-points): from 7 s (bands at 72 k-points) to 18 s (bands at 320 k-points) on 4 vCPUs (AMD EPYC), summing to 48 s.", "r²SCAN single point with band energies (6 atoms, 441 k-points, bands at 363 k-points): 7 s on 16 vCPUs (AMD EPYC).", "BoltzTraP2, band interpolation and Boltzmann transport, 3 runs (6 atoms, 5 bands): from 11 s (72 irreducible k-points) to 11 s (363 irreducible k-points) on 4 vCPUs (AMD EPYC), summing to 33 s.", "Together these used 7.3 vCPU-minutes."]}}